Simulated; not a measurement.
{"formula": "Sr2Ge3O8", "space_group": "C2/m", "property": "Seebeck coefficient against doping and temperature", "of": {"carriers": "holes"}, "method": {"name": "Boltzmann equation at a constant relaxation time, on HSE06's bands with spin–orbit coupling, as our own script fitted them to its levels and r²SCAN's", "program": "The DFT code and BoltzTraP2 26.3.1"}, "notes": ["BoltzTraP2 interpolated the bands from 277 k-points that symmetry leaves distinct, and misses further points near the edges by about 1 meV.", "Each mass is that of one parabolic band with as many holes and the same conductivity or Seebeck coefficient.", "The values without an axis are for grains of all orientations side by side. In so low a symmetry the axes are the conductivity's principal ones, which are found anew at each doping and temperature.", "While one sign of carrier conducts, the coefficient depends on how the relaxation time changes with energy, and not on its length. The second set of values has scattering in proportion to the density of states, which in doped crystals missed measurements by more, nearly always falling short, and sometimes had the wrong sign.", "Doping only moves the Fermi level in the static crystal's bands, which is crude at 10²¹ per cm³. Phonon drag and polarons are left out, and whether the crystal can be so doped or so heated isn't calculated.", "The remaining notes are on the crystal's structure and ground state.", "The gap in r²SCAN is typically 20 to 30% too narrow, by our tests."], "caution": "Some of these results are doubtful; see the notes after them.", "structure": {"cell": {"a": 11.768, "b": 5.973, "c": 4.969, "beta": 109.83}, "sites": [["Sr", "4i", 0.2778, 0, 0.8312], ["Ge", "2a", 0, 0, 0], ["Ge", "4h", 0, 0.2639, 0.5], ["O", "4i", 0.0936, 0, 0.3969], ["O", "4i", 0.3983, 0, 0.5256], ["O", "8j", 0.0904, 0.218, 0.8828]], "relaxed_in": "r²SCAN", "starting_structure": "a calculated one from the Alexandria database"}, "values": {"net_doping_per_cm3": [1e+18, 1e+19, 1e+20, 1e+21], "seebeck_coefficient_microvolt_per_K": {"300 K": [762, 564, 365, 166], "600 K": [807, 609, 410, 210], "900 K": [838, 639, 441, 242]}, "seebeck_coefficient_with_scattering_by_density_of_states_microvolt_per_K": {"300 K": [740, 542, 344, 149], "600 K": [796, 597, 399, 200], "900 K": [826, 628, 429, 231]}, "seebeck_coefficient_by_axis_microvolt_per_K": {"best conducting": {"300 K": [754, 556, 357, 157], "600 K": [797, 599, 400, 200], "900 K": [825, 626, 428, 228]}, "second": {"300 K": [787, 588, 390, 194], "600 K": [834, 636, 437, 237], "900 K": [860, 661, 463, 263]}, "third": {"300 K": [766, 568, 369, 168], "600 K": [807, 609, 410, 210], "900 K": [851, 653, 454, 258]}}, "conductivity_over_relaxation_time_1e18_per_ohm_m_s": {"300 K": [0.007, 0.07, 0.7, 6.7], "600 K": [0.0055, 0.055, 0.54, 5.2], "900 K": [0.0044, 0.044, 0.43, 4.1]}, "conductivity_over_relaxation_time_by_axis_1e18_per_ohm_m_s": {"best conducting": {"300 K": [0.014, 0.14, 1.4, 13], "600 K": [0.01, 0.1, 1.0, 9.6], "900 K": [0.0078, 0.078, 0.78, 7.3]}, "second": {"300 K": [0.0041, 0.041, 0.41, 4.2], "600 K": [0.004, 0.04, 0.4, 4.0], "900 K": [0.0036, 0.036, 0.36, 3.5]}, "third": {"300 K": [0.0026, 0.026, 0.26, 2.6], "600 K": [0.0021, 0.021, 0.2, 1.9], "900 K": [0.0017, 0.017, 0.17, 1.6]}}, "fermi_level_below_the_valence_band_top_eV": {"300 K": [-0.17, -0.11, -0.05, 0.02], "600 K": [-0.39, -0.28, -0.16, -0.03], "900 K": [-0.63, -0.45, -0.27, -0.08]}, "conductivity_mass_in_electron_masses": {"300 K": [4.0, 4.0, 4.0, 4.2], "600 K": [5.1, 5.1, 5.2, 5.5], "900 K": [6.5, 6.5, 6.5, 6.8]}, "seebeck_mass_in_electron_masses": {"300 K": [8.0, 8.0, 7.9, 7.1], "600 K": [5.7, 5.7, 5.6, 5.2], "900 K": [4.8, 4.8, 4.8, 4.6]}, "highest_power_factor_over_relaxation_time_1e10_W_per_m_K2_s": {"300 K": 19, "600 K": 23, "900 K": 24}, "doping_at_that_power_factor_per_cm3": {"300 K": 9e+20, "600 K": 1e+21, "900 K": 1e+21}, "seebeck_coefficient_at_that_power_factor_microvolt_per_K": {"300 K": 180, "600 K": 210, "900 K": 242}, "gap_of_these_bands_eV": 4.66}, "ground_state": {"method": "r²SCAN", "program": "dft", "energy_above_hull_meV_per_atom": 51, "magnetic_order": "none"}, "notes_on_the_results": {"notes": ["The bands are r²SCAN's, corrected by a fit to HSE06's own levels at 42 k-points. Near the edges the fit misses a point that is left out of it by about 6 meV, on average.", "The bands have a gap of 4.66 eV, against a gap of 3.51 eV in r²SCAN with spin–orbit coupling.", "Within 0.3 eV of their top, the valence bands have maxima at the zone-boundary point k = (0.5, 0.5, 0) (one valley), at the zone-boundary point k = (1, 0, −0.5) (one valley) and at a point near k = (0.99, 0.32, −0.5) (2 valleys, 0.18 eV lower). Here k is in the reciprocal axes of the conventional cell. Valleys with a barrier of under 15 meV between them count as one.", "The highest power factor is sought among the dopings of 10¹⁷ to 10²¹ per cm³ that give the coefficient the carriers' own sign, and leave the Fermi level within 0.5 eV of the gap. At 600 and 900 K it is still rising at one of those limits."], "on_the_method": {"known_error": "In our only tests with gaps over 1 eV in r²SCAN, on three oxides and TiCoSb, whose gaps reach 2.2 eV, it fell short of all 14 measured coefficients, typically by a third."}}, "run_times": {"this_property": ["r²SCAN+SOC single point with band energies, 6 runs (13 atoms, 60 k-points): from 11 s (bands at 12 k-points) to 40 s (bands at 84 k-points) on 16 vCPUs (AMD EPYC), summing to 2.3 min.", "Gaussian-process model of a hybrid's correction to the bands, 3 runs: 2 s each on 4 vCPUs (AMD EPYC), summing to 6 s.", "HSE06+SOC single point with band energies, 2 runs (13 atoms, 30 k-points, light settings): 89 s (bands at 12 k-points) and 98 s (bands at 18 k-points) on 16 vCPUs (AMD EPYC).", "BoltzTraP2, band interpolation and Boltzmann transport (13 atoms, 11 bands, 277 irreducible k-points): 5 s on 4 vCPUs (AMD EPYC).", "BoltzTraP2, band interpolation and search for valleys (13 atoms, 11 bands, 277 irreducible k-points): 3 s on 4 vCPUs (AMD EPYC).", "Together these used 87 vCPU-minutes."]}}